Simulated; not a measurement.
{"material": "amorphous Ta₀.₆Nb₀.₄O₂.₅ on 4H-SiC", "family": "amorphous insulators on GaN and silicon carbide", "design": {"channel": "4H-SiC", "host": "Ta", "guest": "Nb", "share": 0.4, "nitrogen": 0}, "what": "one cell of amorphous Ta₀.₆Nb₀.₄O₂.₅", "formula": "Nb11Ta17O70", "method": "Quenched from the melt with the learned potential PET-MAD, which also gave the vibrations, and relaxed with its cell in r²SCAN (our DFT code). The gap with vibrations is from one snapshot, so its difference from the gap at rest is noisy. A gap is at Γ. It passes over one filled level for every 20 anions, and up to as many empty ones that are spread over fewer than ten atoms. The optical permittivity is from r²SCAN in VASP.", "check_against_measurements": {"summary": "Barriers for holes were compared with 18 photoemission values from three groups, mostly of simple oxides on GaN. A change of insulator within one group's values was 0.63 eV off, against 1.03 eV for predicting no change, but among the metal oxides alone it was hardly better than predicting no change. Barriers for electrons failed the same check (1.6 eV off, no better than no change), and oxynitrides, the interface's own dipole and the other properties are unchecked.", "properties": {"barrier for holes": {"bar": "missed, with an error in a change of 0.63 eV, where 0.5 was allowed and predicting no change gives 1.03", "least_change_taken_as_resolved": "0.65 eV"}}, "failed": {"barrier for electrons": "an error in a change of 1.63 eV, against a bar of 0.50 and 1.60 for predicting no change"}}, "known_limit": "Against 12 measured cases on GaN and SiC, ten of this method's conduction edges were within about 0.8 eV, as often high as low. MgO's was about 3 eV too low, and that of an oxide of Al and Ti 1.5 eV too high. So a change in the barrier for electrons between insulators was no better than predicting none.", "caveats": ["By our own rule, a cell is partly crystallised if its cations' strongest Bragg peak is over half a perfect crystal's. Glassy ones have 0.15 to 0.4 of it, and some lie between.", "The hybrid's gaps of these glasses can miss those of real films by about 2 eV either way. Silica's is 9.9 eV against a measured 8.9 (Afanas'ev and Stesmans, 2000), and MgO's barriers on GaN are 2.3 eV for holes and 0.1 for electrons, against a measured 1.2 and 2.8 (Supardan and colleagues, 2019)."], "quench_ps": 13.8, "partly_crystallised": false, "density_g_cm3": 5.389, "optical_permittivity_zz": 3.772, "gap_ev": {"r2scan": 3.568, "hse06": 4.594, "dielectric_dependent_pbe0": 5.497, "dielectric_dependent_pbe0_with_vibrations": 5.358}, "cations": {"Nb": {"anions_around": 5.545, "median_bond_angstrom": 1.929}, "Ta": {"anions_around": 5.353, "median_bond_angstrom": 1.943}}, "largest_force_left_ev_angstrom": 0.035, "structure_from_learned_potential": {"lattice_angstrom": [[11.677, 0.0, 0.0], [0.0, 11.677, 0.0], [0.0, 0.0, 11.677]], "sites_fractional": [["O", 0.8, 0.7038, 0.1499], ["O", 0.1974, 0.4604, 0.1132], ["O", 0.1349, 0.3729, 0.3044], ["O", 0.1561, 0.9621, 0.2874], ["Ta", 0.8404, 0.5821, 0.0001], ["O", 0.4449, 0.6738, 0.8623], ["O", 0.9464, 0.7429, 0.6887], ["Ta", 0.4749, 0.5553, 0.2211], ["O", 0.5399, 0.2664, 0.9141], ["O", 0.0178, 0.9385, 0.5496], ["Nb", 0.0076, 0.248, 0.3058], ["O", 0.49, 0.1471, 0.7474], ["O", 0.8912, 0.1757, 0.226], ["O", 0.203, 0.8865, 0.0309], ["O", 0.9689, 0.5333, 0.3432], ["Nb", 0.249, 0.6528, 0.4525], ["Nb", 0.8422, 0.2913, 0.1056], ["Ta", 0.0682, 0.5275, 0.2196], ["O", 0.0976, 0.6929, 0.1834], ["Ta", 0.2439, 0.0631, 0.3744], ["O", 0.6809, 0.2662, 0.1315], ["O", 0.7179, 0.8954, 0.1232], ["O", 0.2359, 0.0352, 0.5284], ["Nb", 0.1893, 0.4739, 0.9408], ["O", 0.2262, 0.1233, 0.9358], ["O", 0.133, 0.2014, 0.1604], ["O", 0.7479, 0.1337, 0.7287], ["O", 0.3398, 0.7898, 0.4719], ["O", 0.5439, 0.8932, 0.7679], ["O", 0.5885, 0.8095, 0.9777], ["O", 0.632, 0.3, 0.6382], ["O", 0.5567, 0.4601, 0.8153], ["Nb", 0.2758, 0.326, 0.2242], ["O", 0.8803, 0.624, 0.5245], ["O", 0.3954, 0.4195, 0.2762], ["O", 0.3655, 0.2672, 0.1021], ["O", 0.92, 0.2193, 0.9921], ["O", 0.9736, 0.5594, 0.085], ["O", 0.3023, 0.2104, 0.332], ["O", 0.9207, 0.7824, 0.3589], ["Ta", 0.705, 0.9633, 0.4618], ["Nb", 0.5901, 0.9774, 0.0489], ["Nb", 0.0831, 0.0798, 0.5925], ["O", 0.437, 0.9472, 0.9959], ["O", 0.0861, 0.1428, 0.4057], ["O", 0.6106, 0.0096, 0.5926], ["O", 0.1929, 0.4358, 0.7722], ["O", 0.3852, 0.9878, 0.3419], ["Ta", 0.7938, 0.2246, 0.5998], ["Ta", 0.8579, 0.8477, 0.2253], ["O", 0.9641, 0.3734, 0.183], ["O", 0.9029, 0.5542, 0.858], ["O", 0.9462, 0.1714, 0.6126], ["O", 0.5794, 0.8737, 0.4135], ["O", 0.9874, 0.897, 0.1576], ["O", 0.1231, 0.046, 0.7388], ["O", 0.5328, 0.8196, 0.2037], ["Ta", 0.6094, 0.0457, 0.7462], ["Nb", 0.9911, 0.7076, 0.8372], ["O", 0.3047, 0.8924, 0.8199], ["O", 0.1238, 0.6128, 0.9012], ["O", 0.5369, 0.1058, 0.1271], ["Nb", 0.5297, 0.2657, 0.0678], ["O", 0.0793, 0.8402, 0.843], ["O", 0.6251, 0.5961, 0.2315], ["O", 0.2895, 0.5332, 0.5471], ["O", 0.3021, 0.805, 0.235], ["Nb", 0.2218, 0.3929, 0.628], ["O", 0.4243, 0.6489, 0.3406], ["O", 0.6612, 0.6066, 0.9897], ["O", 0.0747, 0.4625, 0.5648], ["O", 0.8328, 0.3858, 0.5941], ["O", 0.6513, 0.0352, 0.9172], ["O", 0.1725, 0.2487, 0.603], ["Ta", 0.5034, 0.5432, 0.942], ["O", 0.456, 0.6427, 0.0873], ["Ta", 0.9518, 0.7785, 0.5256], ["O", 0.5224, 0.4357, 0.0818], ["Ta", 0.0924, 0.1826, 0.0057], ["O", 0.3502, 0.4765, 0.9344], ["O", 0.8014, 0.8661, 0.5371], ["O", 0.8854, 0.7478, 0.945], ["O", 0.9213, 0.3262, 0.4101], ["O", 0.7959, 0.4291, 0.0317], ["Ta", 0.4434, 0.8366, 0.8747], ["Ta", 0.1681, 0.9707, 0.8863], ["Ta", 0.4327, 0.8322, 0.341], ["Ta", 0.5179, 0.3147, 0.7421], ["O", 0.2003, 0.5794, 0.3241], ["Nb", 0.6366, 0.7311, 0.1135], ["O", 0.1073, 0.7171, 0.5019], ["O", 0.7877, 0.962, 0.3197], ["O", 0.1078, 0.3344, 0.9432], ["O", 0.75, 0.1324, 0.4781], ["Ta", 0.9336, 0.4752, 0.4991], ["O", 0.0358, 0.0353, 0.9653], ["Ta", 0.1569, 0.8404, 0.1742], ["O", 0.3869, 0.3535, 0.6645]]}, "structure_after_r2scan": {"lattice_angstrom": [[11.375, 0.074, -0.264], [0.074, 11.758, 0.186], [-0.264, 0.186, 12.031]], "sites_fractional": [["O", 0.797, 0.7237, 0.1864], ["O", 0.1816, 0.4585, 0.1036], ["O", 0.1315, 0.372, 0.2949], ["O", 0.1558, 0.9654, 0.2897], ["Ta", 0.8331, 0.566, 0.9713], ["O", 0.4466, 0.6775, 0.8671], ["O", 0.9798, 0.736, 0.6833], ["Ta", 0.4734, 0.5501, 0.2162], ["O", 0.54, 0.267, 0.9197], ["O", 0.0372, 0.937, 0.5522], ["Nb", 0.0032, 0.2495, 0.3036], ["O", 0.5049, 0.1542, 0.745], ["O", 0.8849, 0.1779, 0.2251], ["O", 0.2025, 0.8925, 0.0461], ["O", 0.9631, 0.5364, 0.331], ["Nb", 0.2646, 0.6385, 0.4388], ["Nb", 0.8316, 0.2954, 0.1032], ["Ta", 0.061, 0.5312, 0.212], ["O", 0.0882, 0.6956, 0.1755], ["Ta", 0.246, 0.0619, 0.3757], ["O", 0.6714, 0.2799, 0.1448], ["O", 0.7104, 0.9089, 0.1322], ["O", 0.249, 0.0418, 0.5298], ["Nb", 0.1835, 0.4715, 0.9327], ["O", 0.223, 0.1138, 0.9501], ["O", 0.1232, 0.2049, 0.155], ["O", 0.7588, 0.1306, 0.7243], ["O", 0.3659, 0.7663, 0.4809], ["O", 0.5361, 0.8984, 0.7723], ["O", 0.5807, 0.8141, 0.9941], ["O", 0.6467, 0.3141, 0.6582], ["O", 0.5635, 0.4661, 0.8302], ["Nb", 0.267, 0.3226, 0.2138], ["O", 0.8934, 0.6309, 0.5149], ["O", 0.3903, 0.4137, 0.2638], ["O", 0.3548, 0.2718, 0.0919], ["O", 0.9078, 0.2129, 0.0015], ["O", 0.9481, 0.5671, 0.0821], ["O", 0.3047, 0.2014, 0.3157], ["O", 0.9389, 0.8037, 0.3635], ["Ta", 0.7095, 0.9634, 0.4718], ["Nb", 0.5939, 0.9848, 0.0349], ["Nb", 0.0981, 0.077, 0.5967], ["O", 0.4362, 0.9629, 0.9787], ["O", 0.0885, 0.1454, 0.4044], ["O", 0.6181, 0.9988, 0.6], ["O", 0.182, 0.442, 0.768], ["O", 0.3876, 0.9776, 0.3526], ["Ta", 0.799, 0.2266, 0.5996], ["Ta", 0.8553, 0.8686, 0.2376], ["O", 0.9497, 0.3793, 0.1771], ["O", 0.9219, 0.5397, 0.85], ["O", 0.9547, 0.1698, 0.6054], ["O", 0.5889, 0.8677, 0.422], ["O", 0.9821, 0.9112, 0.1591], ["O", 0.1312, 0.0399, 0.7431], ["O", 0.5366, 0.7996, 0.2224], ["Ta", 0.619, 0.0444, 0.7463], ["Nb", 0.9892, 0.7067, 0.8349], ["O", 0.2865, 0.8767, 0.8296], ["O", 0.1283, 0.618, 0.9058], ["O", 0.5401, 0.1077, 0.1147], ["Nb", 0.5212, 0.267, 0.0682], ["O", 0.0577, 0.8405, 0.8735], ["O", 0.6294, 0.5836, 0.2294], ["O", 0.2946, 0.5177, 0.536], ["O", 0.2917, 0.7986, 0.2587], ["Nb", 0.2227, 0.3932, 0.6329], ["O", 0.4232, 0.6341, 0.3378], ["O", 0.6603, 0.6101, 0.0009], ["O", 0.0763, 0.4577, 0.5513], ["O", 0.8337, 0.3884, 0.5753], ["O", 0.6673, 0.034, 0.9106], ["O", 0.1815, 0.2479, 0.6124], ["Ta", 0.5035, 0.5461, 0.9479], ["O", 0.4484, 0.643, 0.0885], ["Ta", 0.9742, 0.7786, 0.5224], ["O", 0.5162, 0.4383, 0.0817], ["Ta", 0.0824, 0.183, 0.0036], ["O", 0.3449, 0.4774, 0.9327], ["O", 0.8181, 0.8664, 0.5389], ["O", 0.8519, 0.7281, 0.9134], ["O", 0.9191, 0.3304, 0.399], ["O", 0.7834, 0.4136, 0.9972], ["Ta", 0.4395, 0.8396, 0.8759], ["Ta", 0.1612, 0.9712, 0.8971], ["Ta", 0.4373, 0.823, 0.3523], ["Ta", 0.5304, 0.3222, 0.7552], ["O", 0.1973, 0.5726, 0.3146], ["Nb", 0.6387, 0.7307, 0.1285], ["O", 0.1271, 0.7147, 0.4894], ["O", 0.7841, 0.9755, 0.3313], ["O", 0.1032, 0.3272, 0.9349], ["O", 0.7405, 0.1387, 0.4872], ["Ta", 0.9318, 0.4789, 0.4842], ["O", 0.0214, 0.041, 0.9495], ["Ta", 0.1482, 0.8433, 0.1801], ["O", 0.3912, 0.3612, 0.6808]]}, "run_times": ["r²SCAN and HSE06 on the channel's crystal in our DFT code (8 atoms): 8 s on 16 vCPUs (Intel Xeon).", "melt, quench and vibrations of the glass with PET-MAD, 6 runs (98 atoms): 1,461 to 2,230 s each on 4 vCPUs (AMD EPYC).", "r²SCAN relaxation of the glass in our DFT code, 6 runs (98 atoms): 199 to 407 s each on 16 vCPUs (AMD EPYC).", "levels of the glass in our DFT code, once with HSE06 and twice with dielectric-dependent PBE0, 6 runs (98 atoms): 219 to 662 s each on 16 vCPUs (AMD EPYC, Intel Xeon).", "melt and quench of the insulator on the channel with PET-MAD, 10 runs (271 atoms): 981 to 1,884 s each on 16 vCPUs (AMD EPYC, Intel Xeon).", "r²SCAN relaxation of the stack in our DFT code, 10 runs (367 atoms): 191 to 363 s each on 16 vCPUs (AMD EPYC)."]}